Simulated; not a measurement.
{"series": "The ions of Ru(Me-amd)2(CO)ₙ, in the gas", "what_changes": "the number of CO ligands, n", "about": "These values are gathered from the members' own records, and the series may have further members that aren't given here. A pair of members is compared in the methods that have both. The methods disagree on it if two put it in opposite orders, each by more than any stated margin, and it's otherwise too close to tell if one is within that margin. Signs are counted likewise. A percentage is null where the mean size is within the margin. Agreement between methods doesn't show that they're right.", "quantities": [{"quantity": "the vertical ionisation energy, in eV", "methods_and_checks": ["Single points in PySCF, in a triple-zeta basis with diffuse functions (quadruple zeta for CCSD(T)), on ωB97X-D3(BJ) structures, with a shared spin–orbit shift and, unless the value is vertical, zero-point energy. A member may never have been made. The check that follows covers only the members that are marked as within it. On 24 measured vertical ionisation energies of transition metals' compounds (d⁰ and d¹⁰ halides and oxides, metallocenes and two carbonyls), ωB97M-V is off by a mean of 0.22 eV (2.3%), which passes the limit of 5% that was set beforehand, as do its trends."], "members": [{"member": "Ru(Me-amd)2", "ωB97M-V": 6.35, "PBE0-D3(BJ)": 6.03, "r²SCAN-D4": 5.95, "B2GP-PLYP-D3(BJ)": 6.22}, {"member": "Ru(Me-amd)2(CO)", "ωB97M-V": 6.73, "PBE0-D3(BJ)": 6.39, "r²SCAN-D4": 6.17, "B2GP-PLYP-D3(BJ)": 6.45}, {"member": "Ru(Me-amd)2(CO)2", "ωB97M-V": 7.05, "PBE0-D3(BJ)": 6.88, "r²SCAN-D4": 6.69, "B2GP-PLYP-D3(BJ)": 7.25}], "agreement": {"margin": 0.05, "all methods": {"on_each_member's_sign": {"agree": 3, "disagree": 0}, "on_each_pair's_order": {"agree": 3, "disagree": 0}}, "PBE0-D3(BJ) against ωB97M-V": {"on_each_member's_sign": {"agree": 3, "disagree": 0}, "on_each_pair's_order": {"agree": 3, "disagree": 0}, "mean_difference": -0.277, "mean_absolute_difference_as_percent_of_the_mean_size": 4.1, "mean_absolute_difference_in_changes_between_members_as_percent_of_their_mean_size": 24.3}, "r²SCAN-D4 against ωB97M-V": {"on_each_member's_sign": {"agree": 3, "disagree": 0}, "on_each_pair's_order": {"agree": 3, "disagree": 0}, "mean_difference": -0.44, "mean_absolute_difference_as_percent_of_the_mean_size": 6.6, "mean_absolute_difference_in_changes_between_members_as_percent_of_their_mean_size": 28.6}, "B2GP-PLYP-D3(BJ) against ωB97M-V": {"on_each_member's_sign": {"agree": 3, "disagree": 0}, "on_each_pair's_order": {"agree": 3, "disagree": 0}, "mean_difference": -0.07, "mean_absolute_difference_as_percent_of_the_mean_size": 3.0, "mean_absolute_difference_in_changes_between_members_as_percent_of_their_mean_size": 68.6}}}, {"quantity": "the adiabatic ionisation energy, in eV", "methods_and_checks": ["Single points in PySCF, in a triple-zeta basis with diffuse functions (quadruple zeta for CCSD(T)), on ωB97X-D3(BJ) structures, with a shared spin–orbit shift and, unless the value is vertical, zero-point energy. A member may never have been made. Each ion has the lowest form that any start reached. Other isomers weren't searched for, and may lie lower. The check that follows covers only the members that are marked as within it. On 23 measured adiabatic ionisation energies of transition metals' compounds (small oxides, carbonyls, Cp compounds and three monofluorides), ωB97M-V is off by a mean of 0.22 eV (2.9%), which passes the limit of 5% that was set beforehand, as do its trends."], "members": [{"member": "Ru(Me-amd)2", "note": "The methods disagree on the spin of Ru(Me-amd)2⁺: the quartet is lower in PBE0-D3(BJ) and r²SCAN-D4, by up to 0.07 eV. The relaxed Ru(Me-amd)2⁺ is taken as the doublet in every method.", "ωB97M-V": 6.22, "PBE0-D3(BJ)": 6.0, "r²SCAN-D4": 5.94, "B2GP-PLYP-D3(BJ)": 6.02}, {"member": "Ru(Me-amd)2(CO)", "ωB97M-V": 6.44, "PBE0-D3(BJ)": 6.23, "r²SCAN-D4": 6.08, "B2GP-PLYP-D3(BJ)": 6.45}, {"member": "Ru(Me-amd)2(CO)2", "ωB97M-V": 6.75, "PBE0-D3(BJ)": 6.63, "r²SCAN-D4": 6.55, "B2GP-PLYP-D3(BJ)": 6.98}], "agreement": {"margin": 0.05, "all methods": {"on_each_member's_sign": {"agree": 3, "disagree": 0}, "on_each_pair's_order": {"agree": 3, "disagree": 0}}, "PBE0-D3(BJ) against ωB97M-V": {"on_each_member's_sign": {"agree": 3, "disagree": 0}, "on_each_pair's_order": {"agree": 3, "disagree": 0}, "mean_difference": -0.183, "mean_absolute_difference_as_percent_of_the_mean_size": 2.8, "mean_absolute_difference_in_changes_between_members_as_percent_of_their_mean_size": 18.9}, "r²SCAN-D4 against ωB97M-V": {"on_each_member's_sign": {"agree": 3, "disagree": 0}, "on_each_pair's_order": {"agree": 3, "disagree": 0}, "mean_difference": -0.28, "mean_absolute_difference_as_percent_of_the_mean_size": 4.3, "mean_absolute_difference_in_changes_between_members_as_percent_of_their_mean_size": 30.2}, "B2GP-PLYP-D3(BJ) against ωB97M-V": {"on_each_member's_sign": {"agree": 3, "disagree": 0}, "on_each_pair's_order": {"agree": 3, "disagree": 0}, "mean_difference": 0.0133, "mean_absolute_difference_as_percent_of_the_mean_size": 2.3, "mean_absolute_difference_in_changes_between_members_as_percent_of_their_mean_size": 81.1}}}, {"quantity": "the adiabatic electron affinity, in eV", "methods_and_checks": ["Single points in PySCF, in a triple-zeta basis with diffuse functions (quadruple zeta for CCSD(T)), on ωB97X-D3(BJ) structures, with a shared spin–orbit shift and, unless the value is vertical, zero-point energy. A member may never have been made. Each ion has the lowest form that any start reached. Other isomers weren't searched for, and may lie lower. The check that follows covers only the members that are marked as within it. On 36 measured adiabatic electron affinities of transition metals' compounds (mostly oxides and carbonyls, with only two halides), ωB97M-V is off by a mean of 0.20 eV (9.8%), which passes the limit of 12% that was set beforehand, as do its trends."], "members": [{"member": "Ru(Me-amd)2", "note": "The double hybrid lies 0.64 eV outside the other functionals' range for this value. Either side may be wrong, as where one determinant describes a species badly. Ru(Me-amd)2⁻ holds its electron so weakly that more diffuse functions might bind it markedly more. Its own record has more doubts.", "ωB97M-V": 0.19, "PBE0-D3(BJ)": 0.24, "r²SCAN-D4": 0.34, "B2GP-PLYP-D3(BJ)": -0.46}, {"member": "Ru(Me-amd)2(CO)", "note": "Ru(Me-amd)2(CO)⁻ has 1 stretched or broken Ru–N bond (4.30 Å). So this value isn't comparable with an intact ion's.", "ωB97M-V": 0.85, "PBE0-D3(BJ)": 0.79, "r²SCAN-D4": 0.89, "B2GP-PLYP-D3(BJ)": 0.95}, {"member": "Ru(Me-amd)2(CO)2", "ωB97M-V": 0.22, "PBE0-D3(BJ)": 0.25, "r²SCAN-D4": 0.35, "B2GP-PLYP-D3(BJ)": 0.29}], "agreement": {"margin": 0.05, "all methods": {"on_each_member's_sign": {"agree": 2, "disagree": 1}, "on_each_pair's_order": {"agree": 2, "disagree": 0, "too_close_to_tell": 1}}, "PBE0-D3(BJ) against ωB97M-V": {"on_each_member's_sign": {"agree": 3, "disagree": 0}, "on_each_pair's_order": {"agree": 2, "disagree": 0, "too_close_to_tell": 1}, "mean_difference": 0.00667, "mean_absolute_difference_as_percent_of_the_mean_size": 11.1, "mean_absolute_difference_in_changes_between_members_as_percent_of_their_mean_size": 16.7}, "r²SCAN-D4 against ωB97M-V": {"on_each_member's_sign": {"agree": 3, "disagree": 0}, "on_each_pair's_order": {"agree": 2, "disagree": 0, "too_close_to_tell": 1}, "mean_difference": 0.107, "mean_absolute_difference_as_percent_of_the_mean_size": 25.4, "mean_absolute_difference_in_changes_between_members_as_percent_of_their_mean_size": 16.7}, "B2GP-PLYP-D3(BJ) against ωB97M-V": {"on_each_member's_sign": {"agree": 2, "disagree": 1}, "on_each_pair's_order": {"agree": 2, "disagree": 0, "too_close_to_tell": 1}, "mean_difference": -0.16, "mean_absolute_difference_as_percent_of_the_mean_size": 65.1, "mean_absolute_difference_in_changes_between_members_as_percent_of_their_mean_size": 113.6}}}, {"quantity": "the peak of the total cross section for ionisation by electrons, in Å²", "methods_and_checks": ["The binary-encounter-Bethe (BEB) model, on PySCF's Hartree–Fock orbitals with its threshold moved to DFT's ionisation energy, or on G₀W₀'s levels from ωB97X-D3(BJ). Both have core potentials beyond Ne. On 1 measured peak cross section of a transition metal's compound, BEB on Hartree–Fock's levels is off by 0.30 Å² (2.0%), but that is too few to judge."], "members": [{"member": "Ru(Me-amd)2", "BEB on Hartree–Fock's levels": 34.3, "BEB on G₀W₀'s levels": 41.0}, {"member": "Ru(Me-amd)2(CO)", "BEB on Hartree–Fock's levels": 36.3, "BEB on G₀W₀'s levels": 43.6}, {"member": "Ru(Me-amd)2(CO)2", "BEB on Hartree–Fock's levels": 38.6, "BEB on G₀W₀'s levels": 45.6}], "agreement": {"BEB on G₀W₀'s levels against BEB on Hartree–Fock's levels": {"on_each_member's_sign": {"agree": 3, "disagree": 0}, "on_each_pair's_order": {"agree": 3, "disagree": 0}, "mean_difference": 7.0, "mean_absolute_difference_as_percent_of_the_mean_size": 19.2, "mean_absolute_difference_in_changes_between_members_as_percent_of_their_mean_size": 14.0}}}, {"quantity": "the mean static electronic polarisability, in Å³", "methods_and_checks": ["ωB97M-V without its VV10 term, in PySCF, with all electrons in x2c-TZVPPall and diffuse functions. The polarisability is the electronic part alone, from the dipole in small static fields. The check that follows covers only the members that are marked as within it. On 16 measured polarisabilities (of hydrides, halides, three metallocenes and OsO4), ωB97M-V is off by a mean of 0.31 Å³ (3.6%), which passes the limit of 6% that was set beforehand, as do its trends."], "members": [{"member": "Ru(Me-amd)2", "ωB97M-V": 25.7}, {"member": "Ru(Me-amd)2(CO)", "ωB97M-V": 27.4}, {"member": "Ru(Me-amd)2(CO)2", "ωB97M-V": 29.0}]}]}